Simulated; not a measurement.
{"formula": "BaHf(PO4)2", "space_group": "C2/m", "property": "vacancy", "of": {"defect": "O vacancy", "site": ["O", "4i", 0.313, 0, 0.8991], "charge": 0}, "method": {"name": "r²SCAN supercell, relaxed in a fixed cell", "program": "dft", "known_error": "In 25 pure metals the vacancy's energy was 0.3 eV from the measured one on average and up to 1.1 eV off, and O's in twelve oxides 0.8 eV and up to 1.9; no alloy or metallic compound was checked, and of magnetic compounds only two oxides, whose O vacancies were 0.3 and 0.9 eV too high."}, "notes": ["It is in a supercell of 96 atoms that repeats every 11.3 Å.", "In the compound the chemical potential of O is at most its element's, and wherever it is lower, the vacancy costs less by as much.", "Only the neutral defect was calculated, though in a crystal with a gap a charged one may cost less.", "An element's sites are numbered in the order in which the structure lists them.", "The values leave out spin–orbit coupling.", "The remaining notes are on the crystal's structure and ground state.", "The gap in r²SCAN is typically 20 to 30% too narrow, by our tests."], "structure": {"cell": {"a": 8.546, "b": 5.313, "c": 7.892, "beta": 93.46}, "sites": [["Ba", "2a", 0, 0, 0], ["Hf", "2c", 0, 0, 0.5], ["P", "4i", 0.3636, 0, 0.719], ["O", "4i", 0.2282, 0, 0.5828], ["O", "4i", 0.313, 0, 0.8991], ["O", "8j", 0.0349, 0.2637, 0.3111]], "relaxed_in": "r²SCAN", "starting_structure": "a calculated one from the Materials Project"}, "values": {"formation_energy_with_its_atom_put_in_its_element_eV": 4.66, "the_same_with_no_atom_moved_eV": 5.01, "element_as": "O₂ molecules", "change_of_net_moment_muB": 0.0}, "ground_state": {"method": "r²SCAN", "program": "dft", "energy_above_hull_meV_per_atom": 0, "magnetic_order": "none"}, "notes_on_the_results": {"notes": ["Of the sites that DFT relaxed, the cheapest is O2.", "Relaxing moves the nearest atom, P, by 0.17 Å inwards.", "The crystal's gap in r²SCAN is 5.62 eV, and the vacancy leaves 2.0 electrons in it, about 1.3 eV above the valence band.", "A learned potential (PET-OMat) gave DFT its first guesses, and found no other low minimum by pushing the atoms around this vacancy. Also relaxed: O1, 0.35 eV higher (its largest move is P's 0.43 Å, its shortest new contact is Hf–P at 2.97 Å and its highest filled level lies about 1.1 eV above the valence band); O3, 0.49 eV higher (its largest move is O's 0.52 Å, its shortest new contact is Hf–P at 2.90 Å and its highest filled level lies about 1.1 eV above the valence band)."]}, "run_times": {"this_property": ["The learned potential PET-OMat, relaxations of a supercell with a vacancy (95 atoms, 3 defect positions): 3.8 min on 16 vCPUs (AMD EPYC).", "r²SCAN relaxation in a fixed cell, 6 runs (6 k-points): from 37 s (96 atoms, 6 steps) to 72 s (95 atoms, 10 steps) on 16 vCPUs (AMD EPYC), summing to 5.4 min.", "r²SCAN single point, 14 runs (95 atoms): from 26 s (6 k-points) to 67 s (6 k-points, spin-polarised) on 16 vCPUs (AMD EPYC), summing to 11 min.", "r²SCAN single point, 2 runs (12 atoms): 10 s (48 k-points) and 14 s (96 k-points) on 4 vCPUs (AMD EPYC).", "Together these used 5.5 vCPU-hours.", "Its runs, timed or not, include those on the perfect crystal, but not any shared ones behind its element's energy."]}}